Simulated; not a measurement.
{"film": "amorphous In–Zn oxide (In:Zn = 1:5)", "defect": "a proton", "series": "Protons in whole cells of amorphous In–Ga–Zn oxides, from film to film", "method": "Plane-wave PAW DFT in our DFT code, at the one k-point (¼, ¼, ¼) and at the film's own fixed lattice. r²SCAN found the structures, with the middle of a smooth cutoff at 330 eV in the searches and then at 540 eV. HSE06, DD-PBE0 and HISS are single points at those structures, at 510 eV. DD-PBE0 has 1/ε∞ = 0.253 of exact exchange, by the film's calculated ε∞, and HISS is a double range-separated hybrid. An even number of electrons was relaxed without spin, and then tested for a lower magnetic state in r²SCAN, but not in the hybrids. \"HSE06, relaxed\" has each structure converged again in HSE06. The search alone was at the k-point (½, ½, ½). A site is named by the metals about its O in the perfect film. The proton was relaxed from three starts on every O, and from more on the lower ones, with no anneal of the film. The hydride was relaxed in holes throughout the cell, and again about the lowest. A minimum or a hop wasn't kept if its atoms that move over 0.5 Å are 20 or more, and form a chain across the cell, and so join their own images. A glass can relax for good when it's disturbed. So at low or limiting minima the defect was undone and the film relaxed, and any gain of over 0.05 eV was added back there, and at each minimum that is nearer to that film than to the first. That test can miss a gain, so a low site may still owe some of its depth to one. It can also find a gain that a form hadn't taken, which puts that form too high. At −1, H was also searched throughout the cell as a hydroxyl beside two electrons that metals trap, mostly by drawing two metals together as the O between them made way. That search was at (¼, ¼, ¼), and passed over any form whose undoing left the glass itself lower. Each such form has its own correction for images. It had no hops, so how fast it arises is unknown. Hops between those minima were then tried in rounds, the likeliest to carry the flow first, by nudged elastic bands or from guessed saddles, and each saddle was converged and relaxed down both sides. It gets the lesser of their gains, and lies no lower than either. A converged elastic band also joins its own ends, at its top, and a low one that failed to was run longer, with twice the images. A band can step over a narrow saddle or a gain, or pass through a minimum or a hop that spans the cell, and so may join its ends too low. The search paired only minima whose O lie within 3.5 Å in the perfect film, and tried at most two hops between two O. But the film can shift two O together, so a last stage also allowed pairs whose O lie further apart, and any hop that was guessed to be low. It tried those that were likely to lower the way across, in up to six rounds. The long-range barrier is the top of the lowest way that was found from a site to its own periodic image, over the cell's lowest site, without the zero-point energy. The diffusivity D is that of one defect in equilibrium on the whole periodic network, as the mean of three axes. The search aims at the lowest way in any direction, so D is often that of one channel, which repeats from cell to cell. Rates are from harmonic transition-state theory with quantum modes and no thermal expansion, times Skodje and Truhlar's tunnelling factor for a parabolic barrier. A prefactor is one saddle's rate divided by exp(−barrier/kT), so it includes the zero-point energy, which the barrier leaves out. Every method's rate has r²SCAN's prefactor, in which any other mode within 15 cm⁻¹ of zero counts as 15. The modes are the whole cell's, at the search's settings. A site's share of the time includes its vibrations' free energy, and a rate from the lowest site counts only for that site's share. Only the sites and saddles that matter most were converged at 540 eV, and have their own hybrids and modes. The rest keep the search's energies, moved as those moved on average, though a hybrid can reorder them by a few tenths of an eV. A linear fit of ours, of the hybrids' energies to interatomic distances, then picked any further minima of charge +1 that a hybrid might put under the lowest, and up to three of those were converged too. One was passed over if it lay in another relaxed film, or if its own or a neighbour's undoing showed a gain in r²SCAN, or by that fit one of over half its depth in a hybrid. No value is the fit's. It also picked saddles to converge, where their assumed heights made a hybrid's way across seem too low or too high. A step's free energy is never taken as lower than that of either end. Where unconverged minima more than halved D in that way, the weightiest were converged too. A missed hop would make D too low, and a missed deeper site too high. A real film also has rarer and deeper sites than one cell, and other defects that trap, so fewer defects should move more slowly there. A formation energy has the Fermi level at the same method's conduction edge, with the atoms at rest, counts O from ½O₂ and H from ½H₂, and has Kumagai and Oba's correction for a charge's images, as the mean over the cell's converged structures at that charge. The level is the Fermi level at which the lowest forms that were found at the two charges tie, wherever they lie in the cell. It's counted from that edge, so one in the gap is negative. D at the edge is for the Fermi level at the conduction edge, if the proton freely becomes the cell's lowest hydride or, where that was searched, its lowest hydroxyl beside two trapped electrons, which are assumed not to move. It counts H's own three modes in each. A hydride can in fact hop, which may raise it by several decades where the (+1/−1) level is in the gap, while a lower form at −1 would lower it. In, Ga and Zn count as bonded to O within 2.65, 2.35 and 2.5 Å, and to H within 2.45, 2.2 and 2.25. A bond to O is broken or made if it passes that by 0.15 Å on both sides.", "film's_making": "The film is modelled by 6 cubic, periodic and stoichiometric cells of 150 atoms, with no surface and no hydrogen of their own. A learned potential cooled each from a melt, at 30 K/ps from 1,900 to 700 K, at no pressure. Most compositions were cooled more slowly, but those like this one then tend to crystallise. 2 more of this film's cells were dropped for beginning to crystallise. r²SCAN relaxed the cells to zero pressure, though a cube keeps a shear stress of about 1 GPa, and aged them: it put a vacancy (neutral, and +2) or a proton at each O, or a hydride beside each metal atom, relaxed, undid that and relaxed again, and kept any form that was over 0.04 eV lower with no O–O or metal–metal bond. A wider search can still find lower ones. A sputtered or ALD film isn't made so, and its structure may differ.", "known_errors": "In six cells of different compositions, r²SCAN's search went on with more starts at every O and about 70% more hops, but within its limits on which minima it pairs. That moved the barrier by at most 0.04 eV (3%), and D at 300 °C by at most 0.4 of a decade. An anneal by a learned potential, of 32 ps at up to 900 K, then led to a deeper site in two, by 0.12 and 0.18 eV (9 and 15% of the barrier, and about a decade in D), or in all six, by up to 0.5, if changes that span the cell count. In 14 cells the lowest site and the two weightiest saddles were converged again in a cell eight times as large, in r²SCAN at the lower cutoff and with no new search. The heights of 27 saddles moved by 0.12 eV (root mean square; 9% of the mean barrier), and by up to 0.3, while 1 didn't converge. None of those cells was of lowered density. Some of a site's depth in a hybrid may be a gain of the film's that r²SCAN lacks. The remaining tests were of single hops in such films. At the full cutoff and with opposite finite differences, 12 hops' r²SCAN prefactors moved by 0.08 of a decade (root mean square; 20%), but the harmonic approximation itself wasn't tested. At the same structures, 31 r²SCAN barriers differed in VASP by 0.05 eV (root mean square; 6%). Against the RPA at the same structures, 36 barriers of defects with H were on average 12% lower in r²SCAN, and 7 to 8% in HSE06 and DD-PBE0, while HISS's scattered by 12%. For 24 of bare vacancies, the root mean square difference was 5% in HSE06 and DD-PBE0, 10% in r²SCAN and 14% in HISS.", "lab_check": "For H⁺ in crystalline In₂O₃, HSE06's diffusivity at 450 °C was 6 times the measured one, within our bar of 30 times, but its activation energy was 44% (0.21 eV) too high, which misses our bar of 25%. In amorphous InGaZnO₄, HSE06's diffusivity (a geometric mean of eight cells) was off from four measured ones by a factor of 12 (from the logarithms' root mean square), within the bar of 30, being about 12 times too low at 100 °C and 19 times too high at 400. Its activation energy was 54% (0.44 eV) over the slope through those four, which misses the bar of 25%, and the other methods' were 46 to 68% over. The search was widened after the first comparison, in which HSE06 had a factor of 14 and 61%. The four are from one study, by way of a later paper's figure, of films rich in H whose ratio we took to be 1:1:1, and don't lie on one line: deuterium's slope up to 200 °C is 0.89 eV, and H's from 300 °C is 1.29. In crystalline ZnO, where we set no bar as measured slopes disagree, HSE06's diffusivity at 300 °C was about 85 times two measured ones, which traps may lower. Models of films' anneals and transistors' drift that were built on like calculations have missed their tests against measurements.", "cell": {"name": "cell 1", "atoms": "In12 Zn60 O78", "side_Å": 12.31, "film's_density_g/cm³": 5.92, "defects_per_cm³": "5e+20"}, "search": "361 relaxations and 439 tried hops (34 of them in the last stage) gave 427 minima and 352 saddles that were kept. Of those, 8 sites and 17 tops were converged at 540 eV and kept, which in r²SCAN at 300 °C have 100% of the defect's time and 56% of the resistance. The main ones are given.", "lowest_sites": [{"site": "O 110 (InZn3)", "hydrogen": [{"nearest_O_Å": 0.99, "next_O_Å": 1.79, "between_those_O_Å": 2.77, "nearest_O's_metals": "Zn at 2.01 Å (4 O), Zn at 2.08 Å (5 O), In at 2.25 Å (5 O)", "Bader_charge_e": 0.62}], "film's_change": {"furthest_move": "O by 1.27 Å", "move_over_0.5_Å": "7 O, 3 In and 5 Zn", "bonds_broken": "2 In–O and 3 Zn–O", "bonds_made": "4 In–O and 3 Zn–O"}, "over_the_lowest_eV": {"r²SCAN": 0.0, "HSE06": 0.0, "DD-PBE0": 0.0, "HISS": 0.03, "HSE06, relaxed": 0.0}, "share_of_the_defect's_time_in_r²SCAN": {"100 °C": "98%", "400 °C": "79%"}, "notes": ["This site came from another search of the cell, and was added once this one had ended. No hop from it or form at −1 about it was tried here, so the long-range barrier and D hold only once it's in equilibrium with the other sites. The lowest way out of it that a search at a single site found was 0.85 eV high in r²SCAN.", "With this form undone and the film converged, the film gains 0.07 eV in r²SCAN, 0.08 eV in HSE06, 0.08 eV in DD-PBE0 and 0.09 eV in HISS. Only a gain in the search's r²SCAN is added back.", "Here or in a minimum beside it the film itself has relaxed for good, for which 0.08 eV, from the search, was added to every method's energy."]}, {"site": "O 92 (Zn4)", "hydrogen": [{"nearest_O_Å": 0.969, "next_O_Å": 2.07, "between_those_O_Å": 2.98, "nearest_O's_metals": "Zn at 1.97 Å (5 O), Zn at 2.05 Å (5 O), Zn at 2.09 Å (5 O)", "Bader_charge_e": 0.57}], "film's_change": {"furthest_move": "Zn by 1.40 Å", "move_over_0.5_Å": "5 Zn and 3 O", "bonds_broken": "1 In–O and 5 Zn–O", "bonds_made": "1 In–O and 3 Zn–O"}, "over_the_lowest_eV": {"r²SCAN": 0.14, "HSE06": 0.08, "DD-PBE0": 0.07, "HISS": 0.0, "HSE06, relaxed": 0.07}, "share_of_the_defect's_time_in_r²SCAN": {"100 °C": "1%", "400 °C": "6%"}, "notes": ["Here or in a minimum beside it the film itself has relaxed for good, for which 0.08 eV, from the search, was added to every method's energy."]}], "lowest_way_across_in_r²SCAN": {"steps": 31, "sites": "O 115 (In2Zn2), O 110 (InZn3), O 140 (InZn3), O 123 (InZn2), O 85 (InZn3), O 119 (Zn4), O 122 (Zn4), O 92 (Zn4), O 121 (InZn3), O 137 (InZn2), O 132 (In2Zn2), O 115 (In2Zn2)"}, "limiting_steps": [{"step": "the film rearranges about the defect", "top": "a saddle", "sites": ["InZn3"], "H_moves_Å": 1.22, "film's_change": {"furthest_move": "In by 1.58 Å", "move_over_0.5_Å": "2 In and 1 Zn", "bonds_broken": "2 In–O", "bonds_made": "2 In–O and 1 Zn–O"}, "hydrogen": [{"nearest_O_Å": 0.983, "next_O_Å": 1.77, "between_those_O_Å": 2.74, "nearest_O's_metals": "Zn at 1.97 Å (4 O), Zn at 2.02 Å (4 O), In at 2.39 Å (4 O)", "Bader_charge_e": 0.57}], "atoms_within_3.5_Å_of_the_moving_H_xyz": "H 0.00 0.00 0.00; O -0.77 0.55 0.29; O 1.32 -0.91 -0.75; Zn 1.55 -1.05 1.09; Zn 0.05 1.98 1.38; In -1.48 0.02 -1.93; Zn -2.09 -0.67 1.21; O 1.61 0.67 2.04; In 1.94 0.94 -1.66; O -2.37 -1.35 -0.62; O -0.04 1.37 -2.51; O 1.07 2.80 -0.10", "imaginary_wavenumber_cm⁻¹": 74, "over_the_lowest_site_eV": {"r²SCAN": 1.27, "HSE06": 1.33, "DD-PBE0": 1.33, "HISS": 1.45, "HSE06, relaxed": 1.32}, "prefactor_from_r²SCAN's_lowest_site_THz": {"100 °C": 33.0, "200 °C": 32.0, "300 °C": 32.0, "400 °C": 32.0}, "share_of_the_network's_resistance_in_r²SCAN": {"100 °C": "19%", "400 °C": "9%"}, "sets_the_barrier_in": ["HSE06", "DD-PBE0", "HSE06, relaxed"]}, {"step": "the proton moves to another O", "top": "a saddle", "sites": ["Zn4", "Zn4"], "H_moves_Å": 1.65, "film's_change": {"furthest_move": "Zn by 0.73 Å", "move_over_0.5_Å": "2 Zn", "bonds_broken": "2 Zn–O"}, "hydrogen": [{"nearest_O_Å": 1.238, "next_O_Å": 1.24, "between_those_O_Å": 2.41, "nearest_O's_metals": "Zn at 1.96 Å (4 O), Zn at 2.00 Å (4 O), Zn at 2.13 Å (4 O)", "Bader_charge_e": 0.59}], "atoms_within_3.5_Å_of_the_moving_H_xyz": "H 0.00 0.00 0.00; O -1.11 0.01 -0.55; O 0.79 -0.32 0.90; Zn -1.12 -0.40 1.54; Zn -0.81 -1.46 -1.83; Zn 1.71 -1.94 0.16; O 1.65 1.96 -0.99; Zn 0.25 2.84 -0.03; Zn 1.47 0.88 2.30; Zn 1.52 0.63 -2.39; O 2.57 -0.55 -1.27; Zn -2.74 1.16 -0.48; O 0.25 -2.90 -0.90; O -1.54 1.03 2.72; O -1.79 -2.20 1.67; O 0.23 -0.58 -3.24; O 0.80 2.74 1.86; In 3.39 0.80 0.04", "imaginary_wavenumber_cm⁻¹": 1150, "over_the_lowest_site_eV": {"r²SCAN": 1.38, "HSE06": 1.41, "DD-PBE0": 1.41, "HISS": 1.49, "HSE06, relaxed": 1.41}, "prefactor_from_r²SCAN's_lowest_site_THz": {"100 °C": 3100.0, "200 °C": 1100.0, "300 °C": 620.0, "400 °C": 430.0}, "share_of_the_network's_resistance_in_r²SCAN": {"100 °C": "9%", "400 °C": "5%"}}, {"step": "the proton moves to another O", "top": "a saddle", "sites": ["InZn2", "InZn2"], "H_moves_Å": 2.47, "film's_change": {"furthest_move": "Zn by 0.18 Å"}, "hydrogen": [{"nearest_O_Å": 1.21, "next_O_Å": 1.32, "between_those_O_Å": 2.53, "nearest_O's_metals": "Zn at 2.02 Å (4 O), Zn at 2.03 Å (4 O), In at 2.25 Å (5 O)", "Bader_charge_e": 0.61}], "atoms_within_3.5_Å_of_the_moving_H_xyz": "H 0.00 0.00 0.00; O 0.85 0.38 0.78; O -0.89 -0.55 -0.81; Zn 2.44 -0.45 -0.14; Zn -1.58 -1.44 1.51; Zn -0.24 -1.83 -2.17; In 1.67 2.38 0.17; O 2.27 1.19 -1.38; O -2.56 0.40 1.39; Zn 0.72 0.80 2.76; In -1.82 2.28 0.58; In -2.30 0.39 -2.19; O -0.22 3.18 -0.43; O -0.82 2.11 2.45; O -0.10 -2.79 1.97; Zn 0.88 -3.30 0.35; O 2.52 -2.38 -0.36", "imaginary_wavenumber_cm⁻¹": 1181, "over_the_lowest_site_eV": {"r²SCAN": 1.54, "HSE06": 1.52, "DD-PBE0": 1.54, "HISS": 1.69, "HSE06, relaxed": 1.52}, "prefactor_from_r²SCAN's_lowest_site_THz": {"100 °C": 10000.0, "200 °C": 2900.0, "300 °C": 1400.0, "400 °C": 910.0}, "share_of_the_network's_resistance_in_r²SCAN": {"100 °C": "2%", "400 °C": "7%"}}, {"step": "the proton turns on its O", "top": "a saddle", "sites": ["InZn3"], "H_moves_Å": 2.03, "film's_change": {"furthest_move": "Zn by 0.86 Å", "move_over_0.5_Å": "2 Zn and 1 O", "bonds_broken": "2 Zn–O", "bonds_made": "2 Zn–O"}, "hydrogen": [{"nearest_O_Å": 0.962, "next_O_Å": 2.21, "between_those_O_Å": 2.67, "nearest_O's_metals": "Zn at 1.93 Å (4 O), In at 2.12 Å (5 O)", "Bader_charge_e": 0.54}], "atoms_within_3.5_Å_of_the_moving_H_xyz": "H 0.00 0.00 0.00; O -0.04 0.93 -0.24; O -1.62 -1.06 -1.08; Zn -2.00 -0.86 0.82; Zn 2.23 -0.84 0.44; In -1.01 0.79 -2.13; Zn 0.85 2.17 0.94; O 2.11 -0.98 -1.39; O 2.37 0.82 1.46; O -1.98 0.60 2.07; O -0.99 -2.62 1.05; Zn -0.67 -3.04 -0.84; O 2.00 -2.21 1.68", "imaginary_wavenumber_cm⁻¹": 111, "over_the_lowest_site_eV": {"r²SCAN": 1.36, "HSE06": 1.37, "DD-PBE0": 1.37, "HISS": 1.41, "HSE06, relaxed": 1.37}, "prefactor_from_r²SCAN's_lowest_site_THz": {"100 °C": 62.0, "200 °C": 64.0, "300 °C": 66.0, "400 °C": 69.0}, "share_of_the_network's_resistance_in_r²SCAN": {"100 °C": "2%", "400 °C": "4%"}, "sets_the_barrier_in": ["HISS"]}, {"step": "the proton moves to another O", "top": "a saddle", "sites": ["In2Zn2", "In2Zn2"], "H_moves_Å": 1.67, "film's_change": {"furthest_move": "O by 1.00 Å", "move_over_0.5_Å": "2 O", "bonds_broken": "3 Zn–O", "bonds_made": "1 In–O and 1 Zn–O"}, "hydrogen": [{"nearest_O_Å": 1.159, "next_O_Å": 1.3, "between_those_O_Å": 2.44, "nearest_O's_metals": "Zn at 2.03 Å (4 O), Zn at 2.06 Å (4 O), In at 2.19 Å (6 O)", "Bader_charge_e": 0.61}], "atoms_within_3.5_Å_of_the_moving_H_xyz": "H 0.00 0.00 0.00; O 0.71 -0.27 -0.88; O -1.00 0.33 0.77; Zn 0.75 1.75 -1.26; In -1.96 -1.23 -0.28; In -0.24 0.57 2.74; O 1.37 1.59 1.88; O -0.80 -2.71 0.69; Zn 0.77 -0.51 -2.89; In 2.86 -0.64 -0.91; O -0.82 2.78 -1.09; Zn -1.53 2.69 0.82; O -2.50 0.11 -2.09; O 2.76 1.63 -1.22", "imaginary_wavenumber_cm⁻¹": 723, "over_the_lowest_site_eV": {"r²SCAN": 1.3, "HSE06": 1.26, "DD-PBE0": 1.26, "HISS": 1.25, "HSE06, relaxed": 1.25}, "prefactor_from_r²SCAN's_lowest_site_THz": {"100 °C": 540.0, "200 °C": 260.0, "300 °C": 160.0, "400 °C": 120.0}, "share_of_the_network's_resistance_in_r²SCAN": {"100 °C": "3%", "400 °C": "3%"}, "sets_the_barrier_in": ["r²SCAN"]}], "long-range_barrier_eV": {"r²SCAN": 1.3, "HSE06": 1.33, "DD-PBE0": 1.33, "HISS": 1.41, "HSE06, relaxed": 1.32}, "its_range_across_methods": {"eV": 0.11, "percent_of_their_mean": 8}, "that_barrier_plus_the_lowest_site's_formation_energy_eV": {"r²SCAN": -0.11, "HSE06": 0.13, "DD-PBE0": 0.45, "HISS": 0.53, "HSE06, relaxed": 0.14}, "level_(+1/−1)_between_the_lowest_forms,_with_H⁻_alone_at_−1,_from_the_conduction_edge_eV": {"r²SCAN": 1.2, "HSE06": 1.01, "DD-PBE0": 0.69, "HISS": 0.65, "HSE06, relaxed": 0.98}, "that_level_with_the_lower_of_H⁻_and_a_hydroxyl_beside_two_trapped_electrons_eV": {"r²SCAN": 0.91, "HSE06": 0.7, "DD-PBE0": 0.39, "HISS": 0.35, "HSE06, relaxed": 0.68}, "methods_agree_on_that_one's_sign": true, "note_on_it": "In r²SCAN it rests on a shallow trap, whose electrons the band may take in a larger cell.", "diffusivity": {"100 °C": {"log10_of_D_in_cm²/s": {"r²SCAN": -17.5, "HSE06": -17.9, "DD-PBE0": -17.9, "HISS": -19.2, "HSE06, relaxed": -17.8}, "range_in_decades": 1.6, "log10_of_D_at_the_edge": "the same", "proton's_over_deuteron's_in_r²SCAN": 2.0}, "200 °C": {"log10_of_D_in_cm²/s": {"r²SCAN": -13.9, "HSE06": -14.2, "DD-PBE0": -14.3, "HISS": -15.4, "HSE06, relaxed": -14.2}, "range_in_decades": 1.4, "log10_of_D_at_the_edge": "the same", "proton's_over_deuteron's_in_r²SCAN": 1.7}, "300 °C": {"log10_of_D_in_cm²/s": {"r²SCAN": -11.6, "HSE06": -11.9, "DD-PBE0": -11.9, "HISS": -12.9, "HSE06, relaxed": -11.9}, "range_in_decades": 1.3, "log10_of_D_at_the_edge": "the same", "proton's_over_deuteron's_in_r²SCAN": 1.5}, "400 °C": {"log10_of_D_in_cm²/s": {"r²SCAN": -10.0, "HSE06": -10.2, "DD-PBE0": -10.3, "HISS": -11.1, "HSE06, relaxed": -10.2}, "range_in_decades": 1.1, "log10_of_D_at_the_edge": "the same", "proton's_over_deuteron's_in_r²SCAN": 1.4}}, "Arrhenius_fit_of_D": {"activation_energy_eV": {"r²SCAN": 1.26, "HSE06": 1.27, "DD-PBE0": 1.27, "HISS": 1.34, "HSE06, relaxed": 1.26}, "log10_of_D0_in_cm²/s": {"r²SCAN": -0.6, "HSE06": -0.7, "DD-PBE0": -0.7, "HISS": -1.1, "HSE06, relaxed": -0.7}}, "notes": ["The defect was undone at 97 minima of charge +1, and gains of up to 0.38 eV were added back at 35 of all 427."], "run_times": ["rough r²SCAN relaxations of a search, in our DFT code, 87 runs (150 atoms): 7 to 17 s each on one H200.", "rough r²SCAN searches for saddles, from guesses or nudged elastic bands, with their descents, in our DFT code, 131 runs (151 atoms): 19 to 99 s each on one H200.", "rough r²SCAN searches for saddles, from guesses or nudged elastic bands, with their descents, in our DFT code, 4 runs (151 atoms): 28 to 83 s each on one H100.", "rough r²SCAN relaxations of a search, in our DFT code, 4 runs (150 atoms): 10 to 17 s each on one H100.", "rough r²SCAN nudged elastic bands with twice the images, and their saddles and descents, in our DFT code (151 atoms): 66 s on one H200.", "rough r²SCAN searches for saddles, from guesses or nudged elastic bands, with their descents, in our DFT code, 34 runs (151 atoms): 72 to 1,111 s each on 8 vCPUs (AMD EPYC, Intel Xeon).", "rough r²SCAN relaxations of a search, in our DFT code, 12 runs (150 atoms): 23 to 123 s each on 8 vCPUs (AMD EPYC, Intel Xeon).", "rough r²SCAN nudged elastic bands with twice the images, and their saddles and descents, in our DFT code (151 atoms): 949 s on 8 vCPUs (AMD EPYC).", "r²SCAN relaxation and single point, in our DFT code, 7 runs (151 atoms): 11 to 12 s each on one H200.", "single points in HSE06, DD-PBE0, HISS, with the search for lower states, in our DFT code, 19 runs (151 atoms): 33 to 42 s each on one H200.", "HSE06 relaxation and single point, in our DFT code, 7 runs (151 atoms): 18 to 24 s each on one H200.", "the whole cell's rough r²SCAN force constants, by finite differences, in our DFT code, 18 runs (151 atoms): 93 to 123 s each on one H200.", "r²SCAN saddle search and single point, in our DFT code, 12 runs (151 atoms): 11 to 20 s each on one H200.", "HSE06 saddle search and single point, in our DFT code, 12 runs (151 atoms): 20 to 26 s each on one H200.", "the whole cell's rough r²SCAN force constants, by finite differences, in our DFT code, 7 runs (151 atoms): 108 to 145 s each on one H100.", "the molecule H₂ in each method, in our DFT code (2 atoms): 64 s on one H200.", "r²SCAN saddle search and single point, in our DFT code, 4 runs (151 atoms): 144 to 340 s each on 8 vCPUs (AMD EPYC, Intel Xeon).", "single points in HSE06, DD-PBE0, HISS, with the search for lower states, in our DFT code, 8 runs (150 to 151 atoms): 40 to 66 s each on one H100.", "HSE06 saddle search and single point, in our DFT code, 5 runs (151 atoms): 25 to 33 s each on one H100.", "r²SCAN relaxation and single point, in our DFT code, 3 runs (150 to 151 atoms): 12 to 21 s each on one H100.", "HSE06 relaxation and single point, in our DFT code (151 atoms): 25 s on one H100.", "r²SCAN saddle search and single point, in our DFT code (151 atoms): 13 s on one H100."]}